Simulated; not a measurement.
{"formula": "Hf3CTe", "space_group": "Cmcm", "property": "electric field gradients and quadrupole couplings", "method": {"name": "r²SCAN", "program": "dft", "known_error": "In our tests on 74 crystals, 83 quadrupole couplings of various elements lay typically 10% from the measured ones, and within 25% four times in five, though small ones can be far off."}, "notes": ["The gradients are for atoms at rest. Vzz is the tensor's principal value of largest size. A coupling is the size of eQVzz/h, for the isotope's tabulated quadrupole moment Q (Stone, IAEA, INDC(NDS)-0833, 2021). A site's number counts its element's sites in the structure's order.", "Spin–orbit coupling is left out, which can move the gradients at and beside Hf and Te. In our tests it moved some heavy elements' by next to nothing, and Bi's in Bi₂Se₃ by over half."], "caution": "Some of these results are doubtful; see the notes after them.", "structure": {"cell": {"a": 3.471, "b": 11.883, "c": 8.779}, "sites": [["Hf", "4c", 0, 0.0451, 0.25], ["Hf", "8f", 0, 0.3776, 0.0531], ["C", "4a", 0, 0, 0], ["Te", "4c", 0, 0.7396, 0.25]], "relaxed_in": "r²SCAN", "starting_structure": "a calculated one from the Alexandria database"}, "values": {"sites": {"Hf1": {"Vzz_1e21_V_per_m2": -43.9, "asymmetry": 0.54, "Vzz_axis": "along c", "isotope": "177Hf", "quadrupole_coupling_size_MHz": 3578, "highest_NQR_line_MHz": 743}, "Hf2": {"Vzz_1e21_V_per_m2": 10.9, "asymmetry": 0.26, "Vzz_axis": "at 86° to its shortest bond (to C)", "isotope": "177Hf", "quadrupole_coupling_size_MHz": 886, "highest_NQR_line_MHz": 189}, "C": {"Vzz_1e21_V_per_m2": -0.72, "asymmetry": 0.06}, "Te": {"Vzz_1e21_V_per_m2": -14.4, "asymmetry": 0.33}}}, "ground_state": {"method": "r²SCAN", "program": "dft", "energy_above_hull_meV_per_atom": 51, "magnetic_order": "none"}, "notes_on_the_results": {"notes": ["At C and Te, a coarser mesh of k-points may change the gradient by up to a quarter, or by 0.04 × 10²¹ V/m² where it is small."]}, "run_times": {"this_property": ["r²SCAN single point with electric field gradients, 2 runs (10 atoms): 16 s (1,080 k-points) and 25 s (2,304 k-points) on 16 vCPUs (AMD EPYC)."]}}